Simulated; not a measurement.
{"formula": "BaMgAg3", "space_group": "P6_3/mmc", "property": "optical response and colour of a metal", "method": {"name": "r²SCAN", "program": "dft", "known_error": "In our tests on 21 metals, its reflectance near 633 nm missed the measured one by 4 percentage points in the median, but by 19 to 28 in copper, TiN and AuAl₂, and in an earlier test by 38 in VN."}, "notes": ["The spectrum is that of independent particles, without local fields or spin–orbit coupling. The free electrons' damping isn't calculated, but taken as 0.1 eV. The transitions between bands are smeared by 0.1 eV, and their lifetimes, which would smooth peaks and dips, are left out.", "A reflectance is a flat surface's at normal incidence, and the colour is that of its mirror reflection in daylight. They and ε are means over polarisations. The film is free-standing and has that mean ε, and the sunlight is AM1.5G. The sphere is far smaller than the wavelength, and a value for a range is a mean over photon energy. The dip is the lowest clear local minimum from 390 to 750 nm, and its place is only rough.", "r²SCAN puts the filled d bands of Ag too high, so any transitions from them begin too low, in a true metal by some tenths of an eV.", "The lowest plasmon is taken as the first energy at which ε₁ rises through zero with an ε₂ under 2, or under 5 if that zero is sharp. The strongest peak of energy loss can lie far higher."], "structure": {"cell": {"a": 6.923, "c": 6.21}, "sites": [["Ba", "2c", "1/3", "2/3", 0.25], ["Mg", "2a", 0, 0, 0], ["Ag", "6h", 0.8022, 0.6044, 0.25]], "relaxed_in": "r²SCAN", "starting_structure": "a calculated one from the Alexandria database"}, "values": {"unscreened_plasma_energy_of_free_electrons_eV": 4.61, "least_unscreened_plasma_energy_over_polarisations_eV": 4.36, "polarisation_of_plasmon_and_onset": "none, as they are those of the mean ε", "lowest_plasmon_eV": 7.67, "interband_onset_eV": null, "reflectance_percent": {"450 nm": 70, "550 nm": 68, "633 nm": 69, "650 nm": 69}, "permittivity_at_633_nm": {"ε1": -12, "ε2": 14}, "dip_in_reflectance": {"wavelength_nm": 740, "reflectance_percent": 64}, "interband_ε2": {"0.5 eV": 36, "0.75 eV": 46, "1 eV": 27, "1.25 eV": 21, "1.5 eV": 20, "2 eV": 13, "3 eV": 3.5, "5 eV": 3.8}, "plasmonic_quality_−ε1/ε2_at_633_nm": 0.86, "colour_CIELAB": {"L*": 86, "a*": 0, "b*": -1, "C*": 1}, "sunlight_absorbed_by_an_opaque_piece_percent": 31, "daylight_through_a_10_nm_film_percent": 34, "width_of_hyperbolic_range_eV": 0.0, "absorption_of_a_small_sphere_in_water_um2_per_um3": {"400 to 700 nm": 31, "700 to 1350 nm": 5.7}, "mean_interband_ε2_from_800_to_2500_nm": 30}, "ground_state": {"method": "r²SCAN", "program": "dft", "energy_above_hull_meV_per_atom": 103, "magnetic_order": "none"}, "notes_on_the_results": {"notes": ["The free electrons' plasma energy is 4.61 eV (4.7 across c and 4.4 along c). The mean ε₁ first rises through zero at 4.42 eV, but with an ε₂ of 2.6 that is too damped to count as a plasmon. With such a loss a zero counts only if its width is under a fifth of its energy, and this one's width is 1.72 eV. The lowest zero that is sharp, or has little loss, is the plasmon at 7.67 eV. By axis, the lowest plasmons are: none under 8 eV (a zero at 4.51 eV is too damped) across c and 7.32 eV (a zero at 4.30 eV is too damped) along c.", "Up to 8 eV, the mean ε₂ of the transitions between bands has a local peak of 3.8 at 5.0 eV. It is already over 1 at 0.3 eV, the lowest energy that is looked at, so no onset is given. A clear window, in which it stays under 1 just above the plasmon, is looked for only where the plasmon lies under 5 eV.", "At 633 nm, depending on the polarisation, it reflects 70% across c and 67% along c, a contrast of 3 points.", "Between 0.5 and 5 eV, a small sphere of it in water absorbs with its most prominent peak at 3.31 eV, where its cross-section for each volume is 125 μm² per μm³ and ε is −3.2 + 2.6i. The sphere's plasmon needs ε₁ near −3.5 and a small ε₂.", "From 7.32 eV to 8 eV, the highest that is looked at, ε₁ is negative for one polarisation and positive for another, and that is the widest of several such stretches. But to count as hyperbolic it has to be larger in size than ε₂ in both, and no such range is 0.05 eV wide. Within that stretch it comes nearest at 7.55 eV, where ε is −0.31 + 1.6i across c and 0.32 + 1.6i along c."]}, "run_times": {"this_property": ["r²SCAN single point with independent-particle optics (10 atoms, 7×7×7 k-mesh, 161 bands, k·p interpolation between the k-points): 2.2 min on 4 vCPUs (Intel Xeon)."]}}